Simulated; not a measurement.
{"formula": "SrZnPF", "space_group": "P4/nmm", "property": "point defect", "of": {"defect": "F vacancy"}, "method": {"name": "DD-RSH-CAM supercell at one k-point, with the atoms held where r²SCAN left them after a search in PBEsol, and corrected for its size", "program": "VASP 6.6.1, with our DFT code for the band gap and the permittivities, and pydefect 0.10.1 for the correction", "known_error": "Seven anion vacancies' levels were 0.2 eV from measured ones on average."}, "notes": ["Charges from +1 to −1 were calculated, in a supercell of 64 atoms whose images lie 11.4 Å apart. There, at one mean-value k-point, away from Γ, VASP relaxed five defect structures with PBEsol, and then, with r²SCAN, the best at each charge that the defect held. A relaxation stops, often at its first step in the second functional, once it is predicted to gain under 4 meV more in the first or 8 meV in the second, and that gain is counted. One that runs out of steps may have up to 50 meV left. The size correction (after Kumagai and Oba) uses a static permittivity of 12.1 to 16.5 by axis.", "A shallow level's depth isn't the hybrid's own, since the model takes its mass and permittivity from the study in r²SCAN. In our tests on seven alkali halides, DD-RSH-CAM's gap was within 0.45 eV of the measured one in five, and 0.8 and 1.3 eV too wide in the two fluorides. So this gap may be too wide, and levels may lie nearer one edge or both than is given.", "The remaining notes are on the crystal's structure and ground state.", "The gap in r²SCAN is typically 20 to 30% too narrow, by our tests."], "caution": "Some of these results are doubtful; see the notes after them.", "values": {"host_band_gap_eV": 2.25, "stable_charges": [1, 0], "transition_levels": [{"charges": "+1/0", "above_valence_band_eV": 2.23, "below_conduction_band_eV": 0.02, "kind": "shallow donor"}]}, "structure": {"origin_choice": 2, "cell": {"a": 4.013, "c": 9.014}, "sites": [["Sr", "2c", 0.25, 0.25, 0.3412], ["Zn", "2a", 0.75, 0.25, 0], ["P", "2c", 0.25, 0.25, 0.8392], ["F", "2b", 0.75, 0.25, 0.5]], "relaxed_in": "r²SCAN", "starting_structure": "a measured one from the Crystallography Open Database"}, "ground_state": {"method": "r²SCAN", "program": "our DFT code", "energy_above_hull_meV_per_atom": 0, "magnetic_order": "none"}, "notes_on_the_results": {"notes": ["VASP then ran DD-RSH-CAM on two of the defect's structures and on the perfect cell, with the atoms held. Those are the states that were stable in r²SCAN or might become so, and the hybrid hasn't tested any other charge. The valence-band top is the perfect cell's highest level, moved by r²SCAN's step from its k-point to the true top, and the gap of 2.2 eV is DD-RSH-CAM's by our DFT code. DD-RSH-CAM's share of exact exchange falls from 100% at short range to 16% at long range, which is the inverse of the crystal's electronic permittivity, and is half way between at 0.4 Å.", "As the Fermi level rises through the gap, the defect's charge goes from +1 to 0. (+1/0) is shallow: no deeper state of its electron was found, and a hydrogen-like model with a calculated band mass of 0.27 free-electron masses binds it by roughly 0.016 eV. No negative state was found to be stable in the gap.", "Counting from the valence-band top, the study from r²SCAN's energies, in HSE06's gap of 1.7 eV, has (+1/0) shallow, about 0.016 eV from the conduction-band bottom by a hydrogen-like model.", "At a charge of +1, its 4 nearest Sr (at first 2.46 Å away) move about 0.15 Å outwards, and its 4 nearest F (at first 2.84 Å away) move about 0.15 Å inwards.", "In DD-RSH-CAM some of the charge is in a band at a charge of 0, so that state is left out.", "These further numbers aren't settled. A state at a charge of 0 isn't counted, since some of the charge is in a band. If it is counted, then by DD-RSH-CAM's own states, at +1 and 0, (+1/0) lies 0.02 eV inside the conduction band. The energy of so spread an electron depends on the cell. At its one k-point, the perfect crystal's lowest empty level lies 0.34 eV above the conduction-band bottom, and the electron gains up to 0.27 eV by exchange with itself."]}, "run_times": {"this_property": ["Our DFT code, r²SCAN DFPT permittivity and Born charges with their ground state (8 atoms, 144 k-points, 1,152-point k-mesh for the density and further k-points of its own for the field's response): 35 s on 16 vCPUs (AMD EPYC).", "Our DFT code, RPA@r²SCAN dielectric matrix at one q-point with its ground state (8 atoms, 4 k-points, 1,303 empty bands, 150 eV screening cutoff): 14 s on 16 vCPUs (AMD EPYC).", "Our DFT code, DD-RSH-CAM single point (8 atoms, 147 k-points): 23 s on 16 vCPUs (AMD EPYC).", "Our DFT code, r²SCAN single point (8 atoms, 64 k-points): 5 s on 4 vCPUs (AMD EPYC).", "Our DFT code, HSE06 single point (8 atoms, 147 k-points): 21 s on 16 vCPUs (AMD EPYC).", "Our DFT code, r²SCAN single point with band energies (8 atoms, 128 k-points, bands at 4 k-points): 7 s on 4 vCPUs (AMD EPYC).", "Our DFT code, r²SCAN DFPT Γ-point phonons, permittivity and Born charges with their ground state (8 atoms, 144 k-points, 1,152-point k-mesh for the density and further k-points of its own for the field's response): 47 s on 16 vCPUs (AMD EPYC).", "pydefect, finite-size charge corrections, 5 runs: 2 to 3 s each on 4 vCPUs, summing to 11 s.", "Its runs, timed or not, include those on the perfect crystal, and the semilocal search for the defect's structures."]}}